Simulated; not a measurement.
{"formula": "Pd13Ag3", "space_group": "Amm2", "property": "Bader charges", "method": {"name": "r²SCAN, with Bader's analysis of the density", "program": "our DFT code", "known_error": "In our tests on over 100 crystals, our DFT code's and VASP's mean charges of an element differed by 0.01 e in the median, and by about 0.3 e at most, in perchlorates, where our DFT code's match a calculation with all the electrons."}, "notes": ["A Bader charge is not an oxidation state: in a salt it's usually smaller, and in an alloy it also counts how the atoms share the space.", "Our own script averages the atoms' charges, and gives any maximum of the density on a bond between two like atoms of a non-metal or metalloid to those atoms.", "Electrons between the atoms, as in an electride, count as an atom's unless the density has a maximum there."], "caution": "The crystal's structure or ground state is in some doubt; see the notes after the results.", "values": {"mean_charges_e": {"Pd": -0.03, "Ag": 0.15}, "mean_basin_volumes_Å3": {"Pd": 15.4, "Ag": 14.9}}, "structure": {"cell": {"a": 7.871, "b": 7.919, "c": 7.876}, "sites": [["Pd", "2a", 0, 0, -0.0006], ["Pd", "2a", 0, 0, 0.4962], ["Pd", "2b", 0.5, 0, 0], ["Pd", "4c", 0.2495, 0, 0.2486], ["Pd", "4d", 0, 0.2462, 0.2486], ["Pd", "4e", 0.5, 0.246, 0.2484], ["Pd", "8f", 0.2484, 0.2476, 0.9983], ["Ag", "2b", 0.5, 0, 0.499], ["Ag", "4c", 0.249, 0, 0.7479]], "relaxed_in": "r²SCAN", "starting_structure": "a calculated one from the Alexandria database"}, "ground_state": {"method": "r²SCAN", "program": "our DFT code", "energy_above_hull_meV_per_atom": 15, "magnetic_order": "ferromagnetic"}, "notes_on_the_results": {"notes": ["The remaining notes are on the crystal's structure and ground state.", "DFT often gives a metal weak moments that the real one lacks, so this one's may not be real."]}, "run_times": {"this_property": ["Our DFT code, r²SCAN single point with Bader charges (16 atoms, 392 k-points, spin-polarised): 69 s on 16 vCPUs (AMD EPYC)."]}}